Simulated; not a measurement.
{"formula": "HfAgGe", "space_group": "I4/mmm", "property": "optical response and colour of a metal", "method": {"name": "r²SCAN", "program": "dft", "known_error": "In our tests on 21 metals, its reflectance near 633 nm missed the measured one by 4 percentage points in the median, but by 19 to 28 in copper, TiN and AuAl₂, and in an earlier test by 38 in VN."}, "notes": ["The spectrum is that of independent particles, without local fields or spin–orbit coupling. The free electrons' damping isn't calculated, but taken as 0.1 eV. The transitions between bands are smeared by 0.1 eV, and their lifetimes, which would smooth peaks and dips, are left out.", "A reflectance is a flat surface's at normal incidence, and the colour is that of its mirror reflection in daylight. They and ε are means over polarisations. The film is free-standing and has that mean ε, and the sunlight is AM1.5G. The sphere is far smaller than the wavelength, and a value for a range is a mean over photon energy. The dip is the lowest clear local minimum from 390 to 750 nm, and its place is only rough.", "r²SCAN puts the filled d bands of Ag too high, so any transitions from them begin too low, in a true metal by some tenths of an eV.", "The lowest plasmon is taken as the first energy at which ε₁ rises through zero with an ε₂ under 2, or under 5 if that zero is sharp. The strongest peak of energy loss can lie far higher. Over 8 eV ε₁ often grazes zero, so the plasmon can be many eV wide, and another zero could have counted. Its energy hasn't been tested against measurement."], "values": {"unscreened_plasma_energy_of_free_electrons_eV": 4.04, "least_unscreened_plasma_energy_over_polarisations_eV": 3.41, "polarisation_of_plasmon_and_onset": "across c", "lowest_plasmon_eV": 14.26, "interband_onset_eV": null, "reflectance_percent": {"450 nm": 44, "550 nm": 48, "633 nm": 51, "650 nm": 51}, "permittivity_at_633_nm": {"ε1": 3.7, "ε2": 20}, "dip_in_reflectance": {"wavelength_nm": 420, "reflectance_percent": 42}, "interband_ε2": {"0.5 eV": 29, "0.75 eV": 28, "1 eV": 23, "1.25 eV": 20, "1.5 eV": 18, "2 eV": 19, "3 eV": 13, "5 eV": 10}, "colour_CIELAB": {"L*": 75, "a*": 2, "b*": 5, "C*": 5}, "sunlight_absorbed_by_an_opaque_piece_percent": 49, "daylight_through_a_10_nm_film_percent": 27, "width_of_hyperbolic_range_eV": 0.0, "absorption_of_a_small_sphere_in_water_um2_per_um3": {"400 to 700 nm": 14, "700 to 1350 nm": 6.0}, "mean_interband_ε2_from_800_to_2500_nm": 24}, "structure": {"cell": {"a": 3.869, "c": 14.478}, "sites": [["Hf", "4e", 0, 0, 0.1735], ["Ag", "4c", 0, 0.5, 0], ["Ge", "4e", 0, 0, 0.3595]], "relaxed_in": "r²SCAN", "starting_structure": "a guess, made by putting other elements into another crystal's structure, and relaxing or resizing it with learned potentials"}, "ground_state": {"method": "r²SCAN", "program": "dft", "energy_above_hull_meV_per_atom": 64, "magnetic_order": "none"}, "notes_on_the_results": {"notes": ["The free electrons' plasma energy is 4.04 eV (4.3 across c and 3.4 along c). The plasmon is given for light polarised across c, where the crystal conducts best. That polarisation's ε₁ first rises through zero at 1.13 eV, but with an ε₂ of 19 that is too damped to count as a plasmon. The lowest zero that is sharp, or has little loss, is the plasmon at 14.26 eV.", "Up to 8 eV, the mean ε₂ of the transitions between bands has a local peak of 31 at 0.6 eV. For light polarised across c, the ε₂ of the transitions between bands is already over 1 at 0.3 eV, the lowest energy that is looked at, so no onset is given. A clear window, in which it stays under 1 just above the plasmon, is looked for only where the plasmon lies under 5 eV.", "The absorption of a small sphere of it in water has no strong, clear peak between 0.5 and 5 eV, but rises to 50 μm² per μm³ by 5 eV. The sphere's plasmon needs ε₁ near −3.5 and a small ε₂.", "From 0.49 eV to 1.12 eV, ε₁ is negative for one polarisation and positive for another, and that is the widest of several such stretches. But to count as hyperbolic it has to be larger in size than ε₂ in both, and no such range is 0.05 eV wide. Within that stretch it comes nearest at 0.63 eV, where ε is −23 + 38i across c and 12 + 36i along c."]}, "run_times": {"this_property": ["r²SCAN single point with independent-particle optics (6 atoms, 512 k-points, 103 bands, k·p interpolation between the k-points): 1.7 min on 4 vCPUs (Intel Xeon)."]}}